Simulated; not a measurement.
{"formula": "SrFe(PO4)F2", "space_group": "P2_1/c", "property": "band gap and magnetic moments under pressure", "method": {"name": "r²SCAN+U (U = 2.5 eV on Fe), from cells of slightly less and more volume with the shape and atoms relaxed, at 0 K", "program": "dft", "known_error": "In our tests of r²SCAN on nine mostly stiff crystals without moments, the gap's dE/d ln V was on average 1.0 eV from the measured one and its dE/dP 7 meV per GPa, though a soft crystal's error per GPa can be many times that, and those tests say nothing of a magnet's slopes."}, "notes": ["The remaining notes are on the crystal's structure and ground state.", "In our tests on oxides, the gap in r²SCAN with a U missed measured ones by 0.5 eV on average, and was about as often too wide as too narrow.", "r²SCAN+U can choose the wrong magnetic order, or give one to a crystal that really has none."], "caution": "Some of these results are doubtful; see the notes after them.", "structure": {"cell": {"a": 5.212, "b": 12.235, "c": 7.761, "beta": 117.8}, "sites": [["Sr", "4e", 0.1458, 0.2056, 0.6877], ["Fe", "2a", 0, 0, 0], ["Fe", "2d", 0.5, 0, 0.5], ["P", "4e", 0.3691, 0.6153, 0.3044], ["O", "4e", 0.2213, 0.6026, 0.4345], ["O", "4e", 0.2638, 0.7195, 0.1869], ["O", "4e", 0.2964, 0.1224, 0.0566], ["O", "4e", 0.3146, 0.5144, 0.1715], ["F", "4e", 0.1621, 0.5585, 0.7714], ["F", "4e", 0.3304, 0.1454, 0.4473]], "relaxed_in": "r²SCAN+U (U = 2.5 eV on Fe)", "starting_structure": "a measured one from the Crystallography Open Database"}, "values": {"gap_slope_with_pressure_meV_per_GPa": 9.5, "gap_slope_with_log_volume_eV": -0.86, "least_direct_gap_slope_with_log_volume_eV": -0.86, "log_moment_slope_with_log_volume": 0.03, "hydrostatic_bulk_modulus_GPa": 90.6}, "ground_state": {"method": "r²SCAN+U", "program": "dft", "energy_above_hull_meV_per_atom": 0, "band_gap_eV": 2.49, "magnetic_order": "antiferromagnetic"}, "notes_on_the_results": {"notes": ["With 2% less and more volume (steps of 0.02 in ln V), and the shape and atoms relaxed, in the same magnetic order, the pressure changes by +1.92 and −1.70 GPa, which is a bulk modulus of 90.6 GPa. Each 1% of volume changes a by 0.20%, b by 0.49% and c by 0.20%, and the angles too.", "The r²SCAN+U gap changes by +16 meV when squeezed and by −18 meV when stretched, so dE/d ln V is −0.86 eV and dE/dP is 9.5 meV per GPa.", "The gap stays direct, so the least direct gap has nearly the same slope.", "The integral of the spin density's size, which is 0.54 μB per atom, changes by −0.06% when squeezed and by +0.05% when stretched, so d ln m/d ln V is 0.03.", "A slope of under 1 eV in the volume is within the method's error, so even its sign is unsure."]}, "run_times": {"this_property": ["r²SCAN+U relaxation in a fixed cell, 9 runs (72 atoms, 48 k-points, spin-polarised): from 2.1 min (1 step) to 5.1 min (6 steps) on 16 vCPUs (AMD EPYC), summing to 35 min.", "r²SCAN+U single point with band energies, 3 runs (72 atoms, 48 k-points, bands at 23 k-points, spin-polarised): 2.5 to 3.3 min each on 16 vCPUs (AMD EPYC), summing to 8.6 min.", "Together these used 12 vCPU-hours."]}}